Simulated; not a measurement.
{"formula": "Cu9Ga2Ge", "space_group": "P4/mmm", "property": "Bader charges", "method": {"name": "r²SCAN, with Bader's analysis of the density", "program": "our DFT code", "known_error": "In our tests on over 100 crystals, our DFT code's and VASP's mean charges of an element differed by 0.01 e in the median, and by about 0.3 e at most, in perchlorates, where our DFT code's match a calculation with all the electrons."}, "notes": ["Sites are numbered by element in the order of the structure's list, and are given only where an element's atoms differ by 0.05 e or more.", "A Bader charge is not an oxidation state: in a salt it's usually smaller, and in an alloy it also counts how the atoms share the space.", "Our own script averages the atoms' charges, and gives any maximum of the density on a bond between two like atoms of a non-metal or metalloid to those atoms.", "Electrons between the atoms, as in an electride, count as an atom's unless the density has a maximum there."], "structure": {"cell": {"a": 3.66, "c": 10.939}, "sites": [["Cu", "1a", 0, 0, 0], ["Cu", "2e", 0, 0.5, 0.5], ["Cu", "2g", 0, 0, 0.3329], ["Cu", "4i", 0, 0.5, 0.1671], ["Ga", "2h", 0.5, 0.5, 0.334], ["Ge", "1c", 0.5, 0.5, 0]], "relaxed_in": "r²SCAN", "starting_structure": "a calculated one from the Alexandria database"}, "values": {"mean_charges_e": {"Cu": -0.04, "Ga": 0.24, "Ge": -0.12}, "charges_of_unlike_sites_e": {"Cu1": 0.03, "Cu2": -0.08, "Cu3": -0.07, "Cu4": -0.02}, "mean_basin_volumes_Å3": {"Cu": 11.8, "Ga": 12.8, "Ge": 14.8}}, "ground_state": {"method": "r²SCAN", "program": "our DFT code", "energy_above_hull_meV_per_atom": 22, "magnetic_order": "none"}, "run_times": {"this_property": ["Our DFT code, r²SCAN single point with Bader charges (12 atoms, 588 k-points): 38 s on 4 vCPUs (AMD EPYC)."]}}